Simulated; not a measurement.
{"formula": "Ti3Nb2B6", "space_group": "Cmmm", "property": "optical response and colour of a metal", "method": {"name": "r²SCAN", "program": "dft", "known_error": "In our tests on 21 metals, its reflectance near 633 nm missed the measured one by 4 percentage points in the median, but by 19 to 28 in copper, TiN and AuAl₂, and in an earlier test by 38 in VN."}, "notes": ["The spectrum is that of independent particles, without local fields or spin–orbit coupling. The free electrons' damping isn't calculated, but taken as 0.1 eV. The transitions between bands are smeared by 0.1 eV, and their lifetimes, which would smooth peaks and dips, are left out.", "A reflectance is a flat surface's at normal incidence, and the colour is that of its mirror reflection in daylight. They and ε are means over polarisations. The film is free-standing and has that mean ε, and the sunlight is AM1.5G. The sphere is far smaller than the wavelength, and a value for a range is a mean over photon energy.", "The lowest plasmon is taken as the first energy at which ε₁ rises through zero with an ε₂ under 2, or under 5 if that zero is sharp. The strongest peak of energy loss can lie far higher. Over 8 eV ε₁ often grazes zero, so the plasmon can be many eV wide, and another zero could have counted. Its energy hasn't been tested against measurement."], "structure": {"cell": {"a": 3.073, "b": 22.567, "c": 3.275}, "sites": [["Ti", "2a", 0, 0, 0], ["Ti", "4i", 0, 0.3875, 0], ["Nb", "4j", 0, 0.1926, 0.5], ["B", "4i", 0, 0.272, 0], ["B", "4j", 0, 0.0797, 0.5], ["B", "4j", 0, 0.4611, 0.5]], "relaxed_in": "r²SCAN", "starting_structure": "a calculated one from the Open Quantum Materials Database"}, "values": {"unscreened_plasma_energy_of_free_electrons_eV": 4.21, "least_unscreened_plasma_energy_over_polarisations_eV": 3.07, "polarisation_of_plasmon_and_onset": "along a", "lowest_plasmon_eV": 9.57, "interband_onset_eV": null, "reflectance_percent": {"450 nm": 47, "550 nm": 48, "633 nm": 48, "650 nm": 48}, "permittivity_at_633_nm": {"ε1": 6.7, "ε2": 18}, "interband_ε2": {"0.5 eV": 43, "0.75 eV": 21, "1 eV": 22, "1.25 eV": 24, "1.5 eV": 20, "2 eV": 18, "3 eV": 17, "5 eV": 11}, "colour_CIELAB": {"L*": 75, "a*": -1, "b*": 1, "C*": 1}, "sunlight_absorbed_by_an_opaque_piece_percent": 47, "daylight_through_a_10_nm_film_percent": 24, "width_of_hyperbolic_range_eV": 0.0, "absorption_of_a_small_sphere_in_water_um2_per_um3": {"400 to 700 nm": 12, "700 to 1350 nm": 5.7}, "mean_interband_ε2_from_800_to_2500_nm": 24}, "ground_state": {"method": "r²SCAN", "program": "dft", "energy_above_hull_meV_per_atom": 0, "magnetic_order": "none"}, "notes_on_the_results": {"notes": ["The free electrons' plasma energy is 4.21 eV (5.4 along a, 3.1 along b and 3.8 along c). The plasmon is given for light polarised along a, where the crystal conducts best. That polarisation's ε₁ first rises through zero at 1.40 eV, but with an ε₂ of 17 that is too damped to count as a plasmon. The lowest zero that is sharp, or has little loss, is the plasmon at 9.57 eV.", "For light polarised along a, the ε₂ of the transitions between bands is already over 1 at 0.3 eV, the lowest energy that is looked at, so no onset is given. A clear window, in which it stays under 1 just above the plasmon, is looked for only where the plasmon lies under 5 eV.", "At 633 nm, depending on the polarisation, it reflects 47% along a, 50% along b and 46% along c, a contrast of 4 points.", "The absorption of a small sphere of it in water has no strong, clear peak between 0.5 and 5 eV, but rises to 45 μm² per μm³ by 5 eV. The sphere's plasmon needs ε₁ near −3.5 and a small ε₂.", "From 4.29 eV to 6.17 eV, ε₁ is negative for one polarisation and positive for another, and that is the widest of several such stretches. But to count as hyperbolic it has to be larger in size than ε₂ in both, and no such range is 0.05 eV wide. Within that stretch it comes nearest at 4.69 eV, where ε is −0.55 + 11i along a, 1.3 + 11i along b and −1.7 + 14i along c."]}, "run_times": {"this_property": ["r²SCAN single point with independent-particle optics (11 atoms, 630 k-points, 64 empty bands, k·p interpolation between the k-points): 39 min on 4 vCPUs (Intel Xeon Platinum 8488C)."]}}